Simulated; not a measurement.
{"material": "amorphous SiO₂/largely crystalline HfO₂ with an oxide layer of 50% Be and 50% Nb, at 10.9×10¹⁴ cations/cm²", "family": "thinner and thicker dipole layers between amorphous silica and largely crystalline hafnia", "design": {"dopant": "Nb", "codopant": "Be", "share": 50, "cations": 12}, "added_cations_1e14_per_cm2": {"Be": 5.44, "Nb": 5.44}, "method": "Learned potentials made this structure. NEP89 quenched the two films, and PET-MAD relaxed them, and then, with every mass set to 25 u, melted the middle of the stack at 5000 K, held it at 3200 K for 4.5 ps, cooled it to 1400 K in 9 ps and then to 100 K, and relaxed it. r²SCAN at 500 eV (PAW, Γ point, dipole correction) then relaxed it for up to 12 steps, towards 0.12 eV/Å. Atoms tagged 0 stayed where the potentials put them, and those tagged 2 moved as one body. The undoped stacks' and crystalline oxides' values were calculated beforehand in the DFT code, with the same PAW files. A threshold shift is the vacuum step of a blank, which is the same stack with a layer of HfO₂, less this stack's. The blank's layer has as many cations as this one. What HSE06 adds to the blank is taken from a blank with eight. No cell was tested for whether bonds still join the silica to the hafnia.", "check_against_measurements": "At this dose the method failed its check. With La, Al and Y, mean shifts from the blank were 0.37 V off, where predicting no shift gives 0.29, though the three came out in the measured order. From the stack with no layer, which wasn't the check's zero, they were 0.20 V off. The measured values were interpolated or scaled from other doses, and the other elements and quantities are unchecked at this one. No measured shift was compared for Be. No measured shift was compared for Nb.", "limits": "There is no silicon channel, gate metal or fixed charge, and the layer was put at the interface by hand. The potentials have no explicit long-range electrostatics. PET-MAD's energies favour large dipoles more than r²SCAN's do, so it probably exaggerates differences between layers. The slab's free faces can set its gap. The melt's height is fixed by an assumed volume for each oxide, which the added thickness mostly repeats.", "note": "This is one small glass. Its step scatters from glass to glass by 0.6 to 1.2 V, depending on the layer, so only the mean of many is a prediction. A state's shares are as the DFT code divides it among the atoms, and another division would give other shares.", "zero_of_the_shifts": "The blank only adds HfO₂ to HfO₂, which should shift nothing, yet its vacuum step lies 0.41 ± 0.05 V from that of the stack with no layer, for an unknown cause. So the zero of these shifts is unsure by about that much, and those from the blank were mostly more negative than the measured ones. This layer's mean shift is negative from the blank and positive from the stack with no layer, so the calculation doesn't show which way it moves a threshold.", "threshold_shift_of_all_cells_V": {"mean": -0.128, "standard_error": 0.07, "cells": 126, "mean_from_the_stack_with_no_layer": 0.292}, "r2SCAN": {"vacuum_step_hafnia_less_silica_eV": -1.536, "slab_gap_eV": 2.666, "highest_filled_state_shares": {"O": 0.96, "Si": 0.0, "Hf": 0.03, "Nb": 0.02, "Be": 0.0}, "lowest_empty_state_shares": {"O": 0.29, "Si": 0.0, "Hf": 0.03, "Nb": 0.67, "Be": 0.01}, "threshold_shift_V": 0.25, "largest_force_left_eV_per_angstrom": 0.049, "dopants": {"Be": {"effective_coordination_number": 3.21, "oxygen_bond_angstrom": 1.574, "share_of_its_oxygens_on_Si": 0.14, "share_of_its_oxygens_on_Hf": 0.71}, "Nb": {"effective_coordination_number": 4.66, "oxygen_bond_angstrom": 1.918, "share_of_its_oxygens_on_Si": 0.04, "share_of_its_oxygens_on_Hf": 0.61}}, "Si_O_Si_bridges": 46, "oxygens_on_one_Si": 4, "O_O_bonds": 0}, "structure_from_the_learned_potentials": {"cell_angstrom": [10.5, 10.5, 30.0], "elements": "O O Si Si Si Si O Si O O O Si O O O O O O O O Si Si Si Si O O O O O O O Si O O O O O O Si O Si O O O Si Si Si Si O O Si Si Si O O O Si O O O O O O Si Si Si O O O O O O Hf O O O Hf O Hf O O Hf Hf O Hf O O O O Hf O Hf Hf O O O O O O O O O O O O O O O O Hf O O Hf Hf O Hf O O O O Hf Hf Hf O Hf Hf Hf Hf O O O O O O Hf O O O O Hf Hf O O Hf O Nb Be Be O Be O O O O O Nb O O Be Be O Nb Nb O O O Nb O O O Be O O O O Nb O", "tags": "010000111110011101010010010000100010011011011011111011111011000100110000112111222221222122211122112221212111111212222112121212211211222112112121111111111111111111111111111111111", "positions_angstrom": [[1.488, 1.186, 7.075], [3.936, 1.501, 10.141], [5.208, 3.607, 6.419], [2.001, 6.512, 8.64], [0.108, 1.765, 7.769], [2.524, 10.424, 6.849], [0.238, 3.92, 11.265], [8.158, 1.269, 11.928], [3.512, 3.906, 11.617], [5.187, 9.754, 13.008], [7.277, 2.601, 12.258], [10.142, 4.735, 8.069], [2.964, 9.984, 8.368], [9.592, 9.017, 10.731], [4.108, 9.303, 10.382], [7.091, 1.714, 16.592], [0.076, 7.246, 5.275], [0.057, 8.465, 13.306], [6.92, 10.474, 6.287], [6.976, 7.964, 13.569], [5.449, 0.636, 6.621], [6.545, 5.991, 6.56], [4.352, 5.337, 11.578], [3.738, 6.014, 6.284], [5.057, 3.62, 8.035], [6.615, 3.862, 10.11], [7.717, 6.801, 5.805], [5.443, 2.107, 5.942], [2.614, 6.814, 5.451], [1.752, 9.341, 5.917], [2.464, 7.063, 10.0], [5.653, 4.68, 9.098], [9.348, 0.839, 7.26], [1.266, 7.563, 7.644], [6.988, 8.874, 11.066], [9.539, 5.99, 7.249], [3.376, 6.123, 7.869], [3.862, 6.889, 11.997], [9.699, 5.119, 10.947], [9.103, 8.836, 6.39], [4.044, 0.237, 13.693], [0.185, 1.855, 9.412], [10.342, 3.314, 7.289], [9.744, 1.615, 11.972], [7.002, 4.096, 11.669], [9.23, 7.217, 6.204], [3.358, 2.26, 11.504], [6.686, 9.295, 12.639], [4.641, 5.508, 10.005], [9.221, 4.761, 9.417], [0.34, 2.322, 10.992], [4.172, 0.146, 9.246], [3.144, 8.103, 11.013], [0.278, 3.927, 16.955], [10.352, 6.586, 11.279], [1.685, 8.694, 11.499], [0.141, 8.156, 11.681], [7.96, 9.428, 8.484], [1.79, 1.887, 11.509], [7.959, 0.672, 10.419], [6.523, 4.466, 5.993], [3.907, 4.44, 5.856], [3.986, 0.092, 6.102], [8.149, 9.573, 10.121], [1.427, 7.761, 6.027], [8.323, 10.082, 7.058], [5.775, 4.968, 12.341], [4.91, 7.789, 15.758], [5.176, 6.732, 6.094], [1.083, 5.178, 8.68], [6.45, 5.825, 8.211], [5.37, 0.556, 8.241], [7.509, 1.352, 20.486], [4.249, 6.301, 18.269], [7.485, 4.314, 22.902], [2.365, 5.605, 21.009], [4.038, 0.989, 17.12], [9.461, 8.123, 20.692], [7.486, 8.095, 24.281], [0.49, 6.848, 22.7], [3.986, 4.32, 22.912], [5.736, 5.431, 23.186], [3.984, 8.098, 24.287], [9.409, 0.404, 21.118], [5.736, 0.187, 23.194], [0.486, 4.319, 22.912], [9.235, 1.549, 24.674], [5.553, 0.498, 21.166], [2.234, 1.554, 24.681], [3.985, 2.85, 24.305], [5.736, 1.551, 24.672], [0.394, 6.404, 20.49], [7.417, 7.837, 20.693], [5.378, 8.229, 20.906], [2.236, 9.246, 24.718], [2.235, 3.999, 24.725], [2.123, 1.767, 16.969], [0.663, 0.925, 19.181], [9.232, 3.994, 24.723], [0.488, 9.573, 22.902], [3.978, 1.601, 22.718], [5.95, 5.723, 20.908], [2.234, 6.804, 24.665], [3.763, 4.105, 19.47], [7.484, 1.596, 22.716], [8.87, 2.918, 20.734], [3.661, 0.872, 19.293], [9.054, 5.556, 21.074], [10.437, 9.096, 18.244], [7.598, 4.518, 20.011], [5.998, 1.451, 18.905], [3.974, 6.849, 22.701], [0.338, 9.573, 20.228], [0.487, 8.096, 24.286], [5.738, 9.242, 24.713], [2.236, 0.192, 23.199], [7.486, 9.569, 22.895], [3.67, 8.385, 19.21], [7.364, 9.714, 19.643], [3.984, 9.573, 22.902], [0.815, 0.105, 17.114], [0.485, 2.849, 24.306], [4.368, 2.368, 20.453], [9.237, 6.799, 24.654], [3.978, 9.809, 20.558], [9.236, 5.43, 23.186], [2.235, 5.436, 23.19], [4.212, 6.572, 20.332], [2.144, 10.366, 21.169], [5.739, 3.996, 24.724], [2.342, 7.2, 16.581], [8.889, 4.01, 18.478], [5.734, 6.802, 24.652], [0.487, 1.601, 22.719], [7.485, 2.847, 24.302], [7.711, 6.83, 19.04], [4.604, 2.892, 16.777], [9.234, 9.24, 24.711], [2.338, 2.76, 20.993], [0.336, 2.244, 20.653], [9.237, 0.186, 23.195], [10.046, 1.407, 16.264], [7.484, 6.843, 22.698], [9.032, 7.62, 17.644], [8.344, 4.988, 11.841], [1.102, 5.733, 16.201], [10.358, 8.266, 14.879], [1.738, 3.248, 17.001], [2.552, 4.578, 17.106], [3.705, 4.837, 18.079], [4.071, 1.607, 12.786], [2.731, 9.757, 17.133], [6.434, 4.42, 18.12], [8.12, 9.331, 16.981], [8.522, 1.345, 18.589], [8.902, 2.589, 17.069], [10.13, 7.117, 15.913], [5.294, 9.771, 17.482], [10.349, 4.572, 18.448], [2.291, 4.141, 20.238], [0.736, 4.14, 19.713], [3.759, 8.126, 17.299], [6.231, 3.736, 16.473], [4.419, 0.611, 15.208], [10.454, 6.215, 18.444], [8.091, 3.775, 15.836], [7.013, 0.062, 17.865], [7.579, 6.854, 16.286], [0.585, 9.536, 15.372], [6.287, 3.099, 20.725], [1.264, 9.568, 13.968], [1.364, 5.367, 14.559], [5.736, 5.094, 15.162], [1.52, 7.978, 20.334], [2.617, 10.026, 13.618], [6.329, 6.882, 15.037], [7.713, 0.057, 12.934]]}, "structure_after_r2SCAN": {"cell_angstrom": [10.5, 10.5, 30.0], "elements": "O O Si Si Si Si O Si O O O Si O O O O O O O O Si Si Si Si O O O O O O O Si O O O O O O Si O Si O O O Si Si Si Si O O Si Si Si O O O Si O O O O O O Si Si Si O O O O O O Hf O O O Hf O Hf O O Hf Hf O Hf O O O O Hf O Hf Hf O O O O O O O O O O O O O O O O Hf O O Hf Hf O Hf O O O O Hf Hf Hf O Hf Hf Hf Hf O O O O O O Hf O O O O Hf Hf O O Hf O Nb Be Be O Be O O O O O Nb O O Be Be O Nb Nb O O O Nb O O O Be O O O O Nb O", "tags": "010000111110011101010010010000100010011011011011111011111011000100110000112111222221222122211122112221212111111212222112121212211211222112112121111111111111111111111111111111111", "positions_angstrom": [[1.488, 1.186, 7.075], [3.925, 1.52, 10.102], [5.208, 3.607, 6.419], [2.001, 6.512, 8.64], [0.108, 1.765, 7.769], [2.524, 10.424, 6.849], [0.259, 3.971, 11.241], [8.199, 1.328, 11.897], [3.515, 3.947, 11.589], [5.248, 9.81, 12.955], [7.313, 2.647, 12.24], [10.142, 4.735, 8.069], [2.964, 9.984, 8.368], [9.631, 9.084, 10.633], [4.141, 9.312, 10.363], [7.047, 1.923, 16.318], [0.076, 7.246, 5.275], [0.06, 8.602, 13.17], [6.92, 10.474, 6.287], [7.079, 8.036, 13.469], [5.449, 0.636, 6.621], [6.545, 5.991, 6.56], [4.365, 5.367, 11.563], [3.738, 6.014, 6.284], [5.057, 3.62, 8.035], [6.632, 3.872, 10.097], [7.717, 6.801, 5.805], [5.443, 2.107, 5.942], [2.614, 6.814, 5.451], [1.752, 9.341, 5.917], [2.491, 7.045, 9.998], [5.653, 4.68, 9.098], [9.348, 0.839, 7.26], [1.266, 7.563, 7.644], [7.016, 8.945, 11.015], [9.539, 5.99, 7.249], [3.376, 6.123, 7.869], [3.891, 6.925, 11.981], [9.71, 5.163, 10.923], [9.103, 8.836, 6.39], [4.097, 0.292, 13.606], [0.201, 1.876, 9.406], [10.342, 3.314, 7.289], [9.78, 1.663, 11.956], [7.026, 4.135, 11.647], [9.23, 7.217, 6.204], [3.376, 2.304, 11.458], [6.743, 9.366, 12.58], [4.657, 5.53, 9.996], [9.217, 4.771, 9.41], [0.367, 2.371, 10.973], [4.172, 0.146, 9.246], [3.17, 8.117, 10.982], [0.242, 4.171, 16.674], [10.356, 6.642, 11.206], [1.708, 8.739, 11.401], [0.162, 8.217, 11.578], [7.96, 9.428, 8.484], [1.81, 1.934, 11.498], [7.996, 0.738, 10.383], [6.523, 4.466, 5.993], [3.907, 4.44, 5.856], [3.986, 0.092, 6.102], [8.175, 9.638, 10.087], [1.427, 7.761, 6.027], [8.323, 10.082, 7.058], [5.792, 4.992, 12.308], [4.924, 8.033, 15.584], [5.176, 6.732, 6.094], [1.083, 5.178, 8.68], [6.45, 5.825, 8.211], [5.37, 0.556, 8.241], [7.442, 1.605, 20.182], [4.209, 6.538, 18.01], [7.431, 4.574, 22.625], [2.309, 5.854, 20.734], [4.006, 1.226, 16.972], [9.399, 8.369, 20.412], [7.432, 8.355, 24.004], [0.436, 7.109, 22.422], [3.931, 4.58, 22.634], [5.682, 5.691, 22.908], [3.929, 8.358, 24.01], [9.352, 0.672, 20.844], [5.682, 0.447, 22.916], [0.431, 4.579, 22.634], [9.181, 1.81, 24.397], [5.503, 0.75, 20.89], [2.18, 1.814, 24.404], [3.931, 3.11, 24.028], [5.681, 1.812, 24.394], [0.338, 6.65, 20.219], [7.362, 8.083, 20.44], [5.336, 8.479, 20.638], [2.181, 9.507, 24.441], [2.181, 4.259, 24.447], [2.1, 2.024, 16.731], [0.614, 1.197, 18.924], [9.178, 4.255, 24.446], [0.434, 9.833, 22.624], [3.924, 1.861, 22.441], [5.899, 5.97, 20.652], [2.18, 7.064, 24.388], [3.706, 4.347, 19.213], [7.43, 1.857, 22.439], [8.802, 3.173, 20.442], [3.589, 1.144, 19.082], [9.004, 5.807, 20.808], [10.365, 9.369, 17.986], [7.551, 4.773, 19.728], [5.935, 1.676, 18.599], [3.919, 7.109, 22.424], [0.266, 9.83, 19.963], [0.433, 8.357, 24.009], [5.683, 9.502, 24.436], [2.181, 0.452, 22.922], [7.431, 9.829, 22.618], [3.577, 8.593, 18.995], [7.345, 9.948, 19.368], [3.929, 9.834, 22.624], [0.781, 0.382, 16.876], [0.431, 3.11, 24.029], [4.299, 2.632, 20.247], [9.182, 7.06, 24.376], [3.928, 10.053, 20.288], [9.181, 5.69, 22.908], [2.181, 5.697, 22.913], [4.163, 6.811, 20.073], [2.091, 10.606, 20.9], [5.684, 4.256, 24.447], [2.305, 7.448, 16.311], [8.856, 4.255, 18.192], [5.679, 7.062, 24.375], [0.433, 1.862, 22.442], [7.431, 3.108, 24.025], [7.651, 7.036, 18.814], [4.526, 3.115, 16.542], [9.18, 9.5, 24.434], [2.273, 3.04, 20.766], [0.279, 2.51, 20.387], [9.183, 0.446, 22.917], [10.02, 1.672, 15.994], [7.429, 7.103, 22.42], [8.99, 7.854, 17.428], [8.36, 5.039, 11.821], [1.065, 5.981, 15.929], [10.294, 8.513, 14.708], [1.706, 3.504, 16.732], [2.517, 4.828, 16.84], [3.667, 5.071, 17.817], [4.131, 1.666, 12.715], [2.679, 9.999, 16.954], [6.388, 4.608, 17.861], [8.049, 9.523, 16.67], [8.465, 1.565, 18.298], [8.858, 2.835, 16.792], [10.075, 7.351, 15.7], [5.239, 9.95, 17.359], [10.315, 4.813, 18.162], [2.236, 4.392, 19.965], [0.693, 4.38, 19.427], [3.712, 8.362, 17.075], [6.168, 3.9, 16.228], [4.454, 0.706, 15.11], [10.407, 6.452, 18.182], [8.028, 3.982, 15.543], [6.972, 0.256, 17.582], [7.555, 6.945, 16.159], [0.549, 9.777, 15.17], [6.224, 3.349, 20.442], [1.29, 9.685, 13.808], [1.336, 5.64, 14.285], [5.624, 5.29, 14.985], [1.427, 8.231, 20.046], [2.683, 10.059, 13.499], [6.312, 7.036, 14.91], [7.77, 0.113, 12.897]]}, "run_times": ["melt and quench of 2 cells with the learned potential PET-MAD, 64 runs (177 atoms): 2,100 to 5,420 s each on 4 vCPUs (AMD EPYC, Intel Xeon).", "r²SCAN relaxation, 127 runs (177 atoms): 115 to 738 s each on 16 vCPUs (AMD EPYC, Intel Xeon).", "HSE06 single point, 4 runs (177 atoms): 435 to 541 s each on 16 vCPUs (AMD EPYC)."]}